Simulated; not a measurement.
{"formula": "NiTeSe", "space_group": "P3m1", "property": "orbital make-up of the electronic states", "method": {"name": "r²SCAN+rVV10, with Löwdin's projections of the states", "program": "our DFT code", "known_error": "In our tests on 61 crystals, our DFT code and VASP agreed within 0.05 eV on a centre and 1 point on a share nine times in ten, but another choice of orbitals often changes a share by 10 to 60% of itself, and typically moves a centre by 0.1 eV, or by 0.3 for an early metal's d and 0.7 for a metal's p."}, "notes": ["Our DFT code projects the states on free atoms' orbitals, made orthogonal by Löwdin's method, and our own script averages over energy, so counts and shares are approximate.", "A shell's centre is the mean energy of the middle 80% of its filled states, over all its element's atoms, and its marks are the means around their 10% and 90% points. Its count includes its share of the bonds, so a formally empty shell has one too.", "Energies are from the Fermi level, and states are counted down to −12 eV, or −17 for Te 5s, Te 5p and Se 4p. A shell may have gaps between its marks, so its centre is a mean and needn't be a level. Weight in a distant band can pull a mark far out, and the centre too.", "Densities of states are of both spins, and are converged to about 5%, except beside narrow peaks and in dips. Those at the Fermi level are averaged over about 0.1 eV, so beside a steep edge they take in its tail.", "The rest of the states lies in shells that aren't named, such as most elements' outer s, or in no orbital, as between the atoms. Most metals' empty p shells aren't projected on, so their neighbours' counts and shares take in part of that weight.", "These states are calculated without spin–orbit coupling, which would split Se 4p and Te 5p."], "values": {"filled_shells": {"Ni 3d": {"electrons_per_atom": 8.7, "centre_eV": -2.67, "lower_mark_eV": -4.3, "upper_mark_eV": -1.5}, "Te 5s": {"electrons_per_atom": 1.9, "centre_eV": -11.87, "lower_mark_eV": -13.3, "upper_mark_eV": -7.4}, "Te 5p": {"electrons_per_atom": 4.0, "centre_eV": -3.81, "lower_mark_eV": -6.5, "upper_mark_eV": -1.1}, "Se 4p": {"electrons_per_atom": 4.5, "centre_eV": -3.74, "lower_mark_eV": -6.1, "upper_mark_eV": -1.0}}, "states_at_the_fermi_level_per_eV_per_atom": 0.41, "mean_states_per_eV_per_atom_in_ranges_from_the_fermi_level": {"−1.5 to 0 eV": 0.49, "−0.3 to 0 eV": 0.36, "0 to 0.3 eV": 0.55, "0 to 1.5 eV": 0.66}, "shares_at_the_fermi_level_percent": {"Ni 3d": 37, "Te 5p": 31, "Se 4p": 24, "Te 5s": 2, "the rest": 5}, "states_at_the_fermi_level_per_eV_per_atom_of_its_element": {"Ni 3d": 0.46, "Te 5s": 0.02, "Te 5p": 0.39, "Se 4p": 0.3}}, "structure": {"cell": {"a": 3.704, "c": 5.085}, "sites": [["Ni", "1a", 0, 0, 0], ["Te", "1b", "1/3", "2/3", 0.2672], ["Se", "1c", "2/3", "1/3", 0.772]], "relaxed_in": "r²SCAN+rVV10", "starting_structure": "a calculated one from the Materials Project"}, "ground_state": {"method": "r²SCAN+rVV10", "program": "our DFT code", "energy_above_hull_meV_per_atom": 7, "magnetic_order": "none"}, "notes_on_the_results": {"notes": ["Within 1.5 eV of the Fermi level the density of states, per eV and atom and averaged over about 0.1 eV, is highest (1.04) at the lower end of that range. Within 1.5 eV of the Fermi level it is lowest (0.35) at −0.45 eV."]}, "run_times": {"this_property": ["Our DFT code, r²SCAN+rVV10 single point with density of states (3 atoms, 847 k-points, 5,200-point k-mesh for the density of states): 33 s on 4 vCPUs (AMD EPYC)."]}}